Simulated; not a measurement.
{"formula": "Fe3Ni6Ir", "space_group": "P2_1/m", "property": "Mössbauer parameters", "of": {"nucleus": "193Ir"}, "method": {"name": "r²SCAN", "program": "dft", "known_error": "These runs use the DFT code's usual PAW data, as the ground state did."}, "notes": ["The hyperfine field rests on the calculated magnetic order, leaves out its orbital and dipolar parts, which can be as large, and isn't given as a value. It has hardly been tested at this nucleus, and may be several times off.", "Spin–orbit coupling is left out, which can move the gradients at and beside Ir. In our tests it moved some heavy elements' by next to nothing, and Bi's in Bi₂Se₃ by over half.", "The gradients are those of the magnetic state, whose order, uneven filling of the orbitals or slight distortion can give a site a gradient or an asymmetry that the structure's symmetry forbids.", "The remaining notes are on the crystal's structure and ground state.", "r²SCAN puts the magnetic metals Cr, Fe and Co too low in energy beside many of their compounds, so one that has been made can seem unstable, most of all where that element is among its competing phases.", "r²SCAN can give a metal moments that are too large, or that the real one lacks, and can choose the wrong order."], "values": {"sites": {"Ir": {"isomer_shift_mm_per_s": 0.94, "quadrupole_splitting_mm_per_s": -0.8, "Vzz_1e21_V_per_m2": -5.0, "asymmetry": 0.52, "Vzz_axis": "along b", "contact_hyperfine_field_T": null}}}, "structure": {"cell": {"a": 6.714, "b": 4.113, "c": 8.756, "beta": 109.21}, "sites": [["Fe", "2e", 0.0927, 0.25, 0.2269], ["Fe", "2e", 0.2985, 0.25, 0.0306], ["Fe", "2e", 0.6926, 0.25, 0.6346], ["Ni", "2e", 0.1078, 0.25, 0.741], ["Ni", "2e", 0.3079, 0.25, 0.5366], ["Ni", "2e", 0.4945, 0.25, 0.3273], ["Ni", "2e", 0.5, 0.25, 0.8326], ["Ni", "2e", 0.6921, 0.25, 0.1308], ["Ni", "2e", 0.8953, 0.25, 0.9335], ["Ir", "2e", 0.8944, 0.25, 0.4301]], "relaxed_in": "r²SCAN", "starting_structure": "a calculated one from the Alexandria database"}, "ground_state": {"method": "r²SCAN", "program": "dft", "energy_above_hull_meV_per_atom": 73, "magnetic_order": "ferromagnetic"}, "notes_on_the_results": {"notes": ["The parameters are for atoms at rest. Velocities are for the γ ray of 73 keV. The splitting has the sign of eQVzz, for the ground level's tabulated quadrupole moment Q of +751 mb (Stone, IAEA, INDC(NDS)-0833, 2021).", "At Ir, a coarser mesh of k-points changes the quadrupole splitting by 0.05 mm/s.", "At Ir the calculation gives a contact hyperfine field of −74.3 T, counted as positive along the crystal's net spin moment.", "By Löwdin's projections in the DFT code, Ir's d orbitals hold 8.08 electrons, and dxy + dx²−y² − (dxz + dyz)/2 − dz² is +0.09, with z along the axis of Vzz. These counts move charge from anions to cations, so they compare only between sites with like neighbours, and to about 0.03 electron. A positive imbalance makes Vzz more positive, but uneven p orbitals, which aren't counted, often outweigh it.", "The isomer shift is against Ir metal, from the density at the nucleus by a straight line that is fitted to the measured shifts of 7 sites. So few sites make the known error itself unsure, and five of them are complex ions, which we calculated in salts of our own choice."]}, "run_times": {"this_property": ["r²SCAN single point with electric field gradients (20 atoms, 880 k-points, spin-polarised): 6.0 min on 16 vCPUs (Intel Xeon).", "r²SCAN single point with electric field gradients on a coarser k-mesh as a check (20 atoms, 384 k-points, spin-polarised): 4.5 min on 16 vCPUs (Intel Xeon).", "r²SCAN single point (20 atoms, 384 k-points, spin-polarised): 4.9 min on 16 vCPUs (Intel Xeon).", "Together these used 4.1 vCPU-hours."]}}